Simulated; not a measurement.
{"formula": "CaTaNbO6", "space_group": "P-31c", "property": "dielectric response", "method": {"name": "r²SCAN perturbation theory, at 0 K", "program": "dft"}, "notes": ["The indices and the reflectance, at normal incidence, hold well below the gap and above the vibrations, and the polarisability is by Clausius and Mossotti's relation. A single permittivity is a mean over directions, and the single index and the reflectance follow from the mean electronic permittivity. The principal indices are listed lowest first, and the birefringence is their spread.", "Tensors have x along a and y in the plane of a and b, and a Born tensor is that of the atom at its site's listed position, with a row for each direction of the field.", "The listed frequencies are harmonic, at Γ and transverse, with each degenerate set given once, and a negative one is imaginary. Stability away from Γ wasn't calculated.", "The values leave out spin–orbit coupling.", "The remaining notes are on the crystal's structure and ground state.", "In a wide-gap oxide of Ti, V, Nb, Ta, Mo or W, the gap in r²SCAN is typically 0 to 15% below the measured edge of absorption, by our tests."], "values": {"static_permittivity": null, "electronic_permittivity": 4.17, "ionic_permittivity": null, "refractive_index": 2.04, "principal_refractive_indices": [1.783, 2.16, 2.16], "birefringence": 0.377, "reflectance_below_the_gap": 0.117, "electronic_polarisability_Å3_per_formula_unit": 14.7, "static_permittivity_tensor": null, "electronic_permittivity_tensor": [[4.66, 0, 0], [0, 4.66, 0], [0, 0, 3.18]], "born_charges_e": [{"site": "Ca", "mean": 2.78, "tensor": [[2.61, -0.06, 0], [0.06, 2.61, 0], [0, 0, 3.14]]}, {"site": "Ta", "mean": 6.09, "tensor": [[7.51, 0, 0], [0, 7.51, 0], [0, 0, 3.26]]}, {"site": "Nb", "mean": 6.14, "tensor": [[7.44, 0, 0], [0, 7.44, 0], [0, 0, 3.55]]}, {"site": "O", "mean": -2.5, "tensor": [[-3.54, -1.02, 0.38], [-1.03, -2.31, -0.59], [0.37, -0.53, -1.66]]}], "infrared_active_frequencies_cm-1": [-62, 163, 184, 185, 189, 242, 263, 308, 412, 457, 505, 532, 540, 628], "permittivity_that_each_adds": null, "other_optical_frequencies_cm-1": [-68, 67, 99, 216, 249, 262, 272, 288, 309, 314, 430, 449, 506, 532, 637, 685, 709, 710, 747, 750], "highest_polar_longitudinal_frequency_cm-1": 737}, "structure": {"cell": {"a": 5.276, "c": 9.912}, "sites": [["Ca", "2b", 0, 0, 0], ["Ta", "2c", "1/3", "2/3", 0.25], ["Nb", "2d", "2/3", "1/3", 0.25], ["O", "12i", 0.0004, 0.3699, 0.1415]], "relaxed_in": "r²SCAN", "starting_structure": "a calculated one from the Alexandria database"}, "ground_state": {"method": "r²SCAN", "program": "dft", "energy_above_hull_meV_per_atom": 47, "magnetic_order": "none"}, "notes_on_the_results": {"notes": ["The static permittivity is too unsure to count as a result. A vibration at Γ is imaginary, at 68i cm⁻¹, so in r²SCAN the crystal would distort, unless zero-point motion or heat holds it. The ions' response holds only at a minimum. Moving the atoms along the vibration at 68i cm⁻¹ would lower the space group to P-3. From the electrons and the real vibrations alone, the static permittivity would be 31.0 in the plane of a and b and 8.87 along c, with a mean of 23.6.", "The lowest optical vibration's kinetic energy is 57% Ta and 43% Nb, and the highest one's 100% O.", "The structure's symmetry forbids piezoelectricity."], "on_the_method": {"known_error": "In our tests against measurements, in r²SCAN, electronic permittivities under 5, in transition metals' compounds, were typically 10% off (4 crystals)."}}, "run_times": {"this_property": ["r²SCAN DFPT Γ-point phonons, permittivity and Born charges with their ground state (18 atoms, 48 k-points, further k-points of its own for the field's response): 19 s on 16 vCPUs (AMD EPYC)."]}}